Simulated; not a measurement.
{"formula": "Pb2(SO4)F2", "space_group": "C2/c", "property": "point defect", "of": {"defect": "interstitial F"}, "method": {"name": "r²SCAN supercell at one k-point, searched from several starting structures in PBEsol, corrected for its size, and set against HSE06's band edges", "program": "VASP 6.6.1, with our DFT code for the band edges and the permittivity, and pydefect 0.10.1 for the correction", "known_error": "This sort of defect wasn't checked systematically, but donors' levels deeper than 0.1 eV were 0.4 eV from measured ones on average, and anion vacancies' 0.6 eV, and localised holes were up to 0.8 eV too deep; formation energies were 0.5 eV off for Schottky and Frenkel pairs, nearly all in halides, and a like calculation of neutral oxygen vacancies was 0.8 eV off."}, "notes": ["Charges from +1 to −1 were calculated, in a supercell of 54 atoms whose images lie 9.6 Å apart. There, at one mean-value k-point, away from Γ, VASP relaxed nine defect structures with PBEsol, and then, with r²SCAN, the best at each charge that the defect held. A relaxation stops, often at its first step in the second functional, once it is predicted to gain under 4 meV more in the first or 8 meV in the second, and that gain is counted. One that runs out of steps may have up to 50 meV left. The size correction (after Kumagai and Oba) uses a static permittivity of 20 to 40 by axis.", "Only its likeliest places were calculated, so a lower one may have been missed. Only the nearest neighbours are listed, so longer bonds may be left out. In such a compound of Pb, HSE06's gap may be too wide as well as too narrow, and the levels' depths err with it. The edges' error also passes into the formation energies of charged states, and of those with a shallow or localised carrier.", "The remaining notes are on the crystal's structure and ground state.", "The gap in r²SCAN is typically 20 to 30% too narrow, by our tests.", "With spin–orbit coupling a gap in r²SCAN is usually too narrow, so it needn't be nearer the real one than the gap without."], "caution": "Some of these results are doubtful; see the notes after them.", "structure": {"cell": {"a": 14.317, "b": 4.434, "c": 8.643, "beta": 107.91}, "sites": [["Pb", "8f", 0.155, -0.0118, 0.0765], ["S", "4e", 0, 0.5463, 0.25], ["O", "8f", -0.0054, 0.2562, 0.6077], ["O", "8f", 0.0899, 0.3609, 0.2874], ["F", "8f", 0.2471, 0.4677, 0.1209]], "relaxed_in": "r²SCAN", "starting_structure": "a measured one from the Crystallography Open Database"}, "values": {"host_band_gap_eV": 5.05, "stable_charges": [0, -1], "further_charges_may_be_stable": true, "transition_levels": [{"charges": "0/-1", "above_valence_band_eV": 0.93, "below_conduction_band_eV": 4.12, "kind": "hole localised at the defect"}], "formation_energy_with_fermi_level_at_valence_band_top_eV": {"0": 1.26, "-1": 2.19}, "formation_energy_with_fermi_level_in_mid_gap_eV": -0.34, "growth_for_these_energies": {"favours_the_defect": "most", "chemical_potentials_from_elements_at_0_K_eV": {"F": -2.13}, "in_equilibrium_with": ["O₂ gas at 1000 K and 1 bar", "solid PbF₂ from the Materials Project", "solid PbS₂O₆F₂ from Alexandria"]}, "opposite_growth": {"chemical_potentials_from_elements_at_0_K_eV": {"F": -3.55}, "in_equilibrium_with": ["solid PbF₂ from the Materials Project", "solid PbS from the Materials Project", "solid Pb₂O(SO₄) from the Materials Project"], "adds_to_formation_energy_eV": 1.42}, "unpaired_electrons": {"0": 1, "-1": 0}, "capture_of_a_carrier": {"charge_before": 0, "captures": "electron", "zero_phonon_line_eV": 4.12, "relaxation_energy_eV": 1.89, "mean_phonon_energy_meV": 73, "huang_rhys_factor": null, "classical_barrier_to_nonradiative_capture_eV": 0.65, "emission_peak_if_radiative_eV": 2.23, "emission_width_at_300_K_eV": 0.93}}, "ground_state": {"method": "r²SCAN", "program": "our DFT code", "energy_above_hull_meV_per_atom": 0, "magnetic_order": "none"}, "notes_on_the_results": {"notes": ["Aligned by the mean electrostatic potential, HSE06's valence-band top lies 0.54 eV below r²SCAN's, and its conduction-band bottom 0.25 eV above r²SCAN's, whose gap is 4.26 eV with the supercell's settings. These values leave out spin–orbit coupling, which narrows the ground state's gap by 0.52 eV. Unless it is said below, a deep level stays put while those edges move, so its depth changes by that edge's shift.", "At the level (0/−1) the hole is localised on and around one O (one with 1 S neighbour). Its energy is taken from the orbital that it empties, in the distorted cell with that orbital filled, since r²SCAN would spread it out, and moves with the valence-band top from r²SCAN to HSE06. It isn't known whether the defect can turn positive, since no starting structure put a second hole into the first one's distortion.", "At a charge of −1, it has 3 F at 2.35 to 2.66 Å, 3 Pb at 2.37 to 2.40 Å, 3 O at 2.50 to 2.74 Å and 1 S at 2.71 Å, and one F atom has moved 0.8 Å away from it. At a charge of 0 the defect has the localised hole. 57% of its orbital is on one O, with 27% on one F and 10% on another O nearby. The first O's bond to S, of 1.46 Å, lengthens by 0.07 Å.", "From its element at 0 K, whatever else that would form, it costs 2.13 eV less.", "At a charge of 0 the defect can capture an electron from the conduction-band bottom, which frees 4.12 eV. The atoms then move, by 7.0 amu^½ Å in mass-weighted distance, and give 1.89 eV to phonons, so the emission peaks at 2.23 eV. Of that relaxation, 0.51 eV is the correction for the cell's size, mostly for the ions' polarisation beyond it. The motion and its forces are only those within the cell. By the forces that set off that motion, the phonons' mean energy is 73 meV, and so the Huang–Rhys factor is 26. That makes the band 0.88 eV wide at half its height in the cold, and 0.93 eV at 300 K. The two states' parabolas cross 0.65 eV up, which is the classical barrier to capture without light. Any error in HSE06's gap passes into these energies. Stiff modes rule the phonons' mean energy, and far softer ones the atoms' motion, so that Huang–Rhys factor can't be trusted. The electron is taken from its band's edge, though by this method it first traps itself in this crystal, by 0.77 eV, which would lower the zero-phonon line by as much. In our tests in GaN, this method's emission peaks were 0.15 to 0.9 eV too low.", "At a charge of +1, r²SCAN's own state would be stable. It is left out, since this method can't put a further hole's energy on the same footing as the trapped first one's, so the defect may well turn positive.", "These further numbers aren't settled. A state at a charge of +1 isn't counted, since this method can't put a further, loosely held hole on the same footing as the trapped first one. If it is counted, then by r²SCAN's own states, at +1, 0 and −1, without the trapped one, (+1/−1) lies 0.66 eV above the valence-band top.", "By this method a hole also traps itself in the perfect crystal, by 0.35 eV, so no more than the rest of its depth binds it to the defect.", "F₂ and O₂ are taken as no richer than at 1000 K and 1 bar, and all else is at 0 K. With the Fermi level less than 2.86 eV below the conduction-band bottom its energy is below zero, so it would form until it had pushed the Fermi level back."]}, "run_times": {"this_property": ["Our DFT code, r²SCAN single point (18 atoms, 36 k-points): 10 s on 4 vCPUs (AMD EPYC).", "Our DFT code, r²SCAN single point (18 atoms, 144 k-points): 8 s on 16 vCPUs (AMD EPYC).", "Our DFT code, HSE06 single point with band energies (18 atoms, 30 k-points, bands at 3 k-points): 94 s on 16 vCPUs (AMD EPYC).", "Our DFT code, r²SCAN single point with band energies (18 atoms, 80 k-points, bands at 4 k-points): 16 s on 4 vCPUs (AMD EPYC).", "Our DFT code, r²SCAN DFPT Γ-point phonons, permittivity and Born charges with their ground state (18 atoms, 36 k-points, further k-points of its own for the field's response): 27 s on 16 vCPUs (AMD EPYC).", "pydefect, finite-size charge corrections, 16 runs: 2 to 3 s each on 4 vCPUs (AMD EPYC), summing to 34 s.", "Its runs, timed or not, include those on the perfect crystal, and any on an element, but not those behind its hull of competing phases."]}}